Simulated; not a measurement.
{"material": "amorphous SiO₂/largely crystalline HfO₂ with an oxide layer of 50% Ga and 50% Yb", "family": "dipole layers between amorphous silica and largely crystalline hafnia", "design": {"dopant": "Ga", "codopant": "Yb", "share": 50}, "added_cations_1e14_per_cm2": {"Ga": 3.63, "Yb": 3.63}, "method": "Learned potentials made this structure. NEP89 quenched the two films, and PET-MAD relaxed them, and then, with every mass set to 25 u, melted the middle of the stack at 5000 K, held it at 3200 K for 4.5 ps, cooled it to 1400 K in 9 ps and then to 100 K, and relaxed it. r²SCAN in VASP at 420 eV (PAW, Γ point, dipole correction) then relaxed it for up to 12 steps, towards 0.12 eV/Å. Atoms tagged 0 stayed where the potentials put them, and those tagged 2 moved as one body. A threshold shift is the vacuum step of a blank, which is the same stack with a layer of HfO₂, less this stack's. The learned potential is poor for open 4f shells, so it melted Lu in place of Yb, and only the DFT relaxation tells the two apart. There Yb is trivalent, with its 4f electrons held in the core, so their levels are left out of the gap. Our DFT code has no PAW file of Eu, Gd or Yb with 4f in the core, so VASP calculated these cells. The undoped ones are our DFT code's.", "check_against_measurements": "This method missed its check: for six elements, differences between mean shifts were 0.32 V off, where 0.25 was allowed and predicting no change gives 0.44. That supports a large change's direction, and not its size. The other quantities are unchecked. No measured shift was compared for Ga. No measured shift was compared for Yb.", "limits": "There is no silicon channel, gate metal or fixed charge, and the layer was put at the interface by hand. The potentials have no explicit long-range electrostatics. PET-MAD's energies favour large dipoles more than r²SCAN's do, so it probably exaggerates differences between layers. The slab's free faces can set its gap. The melt's height is fixed by an assumed volume for each oxide, which the added thickness mostly repeats.", "note": "This is one small glass. Its step scatters from glass to glass by 0.6 to 1.2 V, depending on the layer, so only the mean of many is a prediction. A state's shares are of its weight inside VASP's PAW spheres, and another division would give other shares.", "zero_of_the_shifts": "The blank only adds HfO₂ to HfO₂, which should shift nothing, yet its vacuum step lies 0.26 ± 0.05 V from that of the stack with no layer, for an unknown cause. So the zero of these shifts is unsure by about that much, and those from the blank were mostly more negative than the measured ones.", "threshold_shift_of_all_cells_V": {"mean": 0.029, "standard_error": 0.077, "cells": 128, "mean_from_the_stack_with_no_layer": 0.294}, "r2SCAN": {"vacuum_step_hafnia_less_silica_eV": -1.213, "slab_gap_eV": 4.04, "highest_filled_state_shares": {"O": 0.91, "Si": 0.0, "Hf": 0.05, "Yb": 0.02, "Ga": 0.02}, "lowest_empty_state_shares": {"O": 0.31, "Si": 0.01, "Hf": 0.4, "Yb": 0.08, "Ga": 0.2}, "threshold_shift_V": -0.641, "largest_force_left_eV_per_angstrom": 0.318, "dopants": {"Ga": {"effective_coordination_number": 3.9, "oxygen_bond_angstrom": 1.861, "share_of_its_oxygens_on_Si": 0.13, "share_of_its_oxygens_on_Hf": 0.87}, "Yb": {"effective_coordination_number": 4.87, "oxygen_bond_angstrom": 2.205, "share_of_its_oxygens_on_Si": 0.39, "share_of_its_oxygens_on_Hf": 0.61}}, "Si_O_Si_bridges": 43, "oxygens_on_one_Si": 10, "O_O_bonds": 0}, "structure_from_the_learned_potentials": {"cell_angstrom": [10.5, 10.5, 29.0], "elements": "O O O O O O O O O O Si O O Si O Si O Si Si Si O O Si O Si Si O O O O O O O O O Si Si Si Si O O O O Si Si Si Si O O O O O O Si O Si Si Si O Si Si O O O Si O O O O O O O Hf O O Hf O O O Hf Hf O Hf O Hf Hf Hf Hf O Hf O O Hf O O O Hf Hf Hf O O O O O O O O O O O O Hf Hf O Hf Hf O O O Hf O O Hf O O O O O Hf O O O O O O Hf O O Hf O O O O Hf Yb O O O O O O Yb O Ga O O Yb O Ga O Ga Yb O Ga", "tags": "00000010100110011001011100111000000101111111001101010010101110101011111111121122221111221121212211222221111222121122121111112121212212212211222211111111111111111111", "positions_angstrom": [[5.554, 1.892, 6.367], [6.562, 4.452, 5.859], [10.26, 9.547, 7.805], [0.335, 1.472, 8.923], [4.855, 10.169, 7.732], [3.696, 0.195, 5.391], [0.591, 4.815, 10.495], [0.95, 10.071, 5.478], [8.716, 8.259, 12.545], [6.982, 8.707, 7.833], [5.445, 3.518, 6.662], [4.515, 6.34, 15.94], [4.668, 1.136, 11.379], [2.313, 3.588, 6.295], [0.058, 5.784, 8.07], [3.6, 7.081, 9.778], [1.661, 2.271, 14.838], [0.138, 5.9, 6.456], [1.889, 1.726, 8.527], [3.069, 5.59, 16.054], [4.656, 7.613, 8.637], [2.452, 6.209, 9.024], [9.079, 6.775, 13.324], [7.93, 3.611, 9.659], [2.177, 0.62, 5.851], [10.296, 10.442, 9.133], [7.061, 3.33, 12.245], [9.811, 9.553, 15.026], [7.292, 1.286, 10.688], [8.821, 9.131, 5.774], [3.919, 3.954, 6.204], [5.776, 3.847, 8.251], [0.394, 7.495, 6.106], [2.238, 0.575, 7.46], [6.264, 9.827, 5.591], [6.044, 0.324, 11.109], [7.304, 8.705, 6.219], [3.666, 2.406, 11.176], [0.885, 5.996, 9.434], [9.205, 5.541, 12.248], [9.276, 9.893, 10.279], [6.388, 5.53, 10.329], [2.776, 4.662, 14.716], [2.056, 3.445, 13.828], [7.601, 5.665, 6.302], [6.919, 4.729, 9.055], [9.57, 9.532, 11.867], [6.241, 9.975, 12.48], [7.612, 5.646, 7.924], [4.121, 6.238, 11.015], [9.173, 5.46, 5.855], [0.679, 9.09, 12.11], [2.057, 3.175, 7.843], [10.387, 9.056, 6.262], [1.235, 9.941, 9.758], [5.102, 0.3, 6.248], [5.201, 5.089, 11.381], [5.566, 8.991, 8.597], [0.782, 4.134, 13.074], [1.392, 8.66, 10.669], [7.956, 2.749, 11.032], [7.103, 7.134, 5.764], [5.487, 5.284, 12.928], [1.957, 2.213, 5.429], [10.278, 4.364, 11.842], [1.336, 4.87, 5.945], [5.844, 9.629, 10.032], [7.846, 6.596, 14.393], [4.582, 3.689, 10.832], [0.488, 7.398, 10.178], [2.73, 1.925, 9.923], [9.066, 0.267, 12.712], [5.827, 0.752, 16.008], [7.716, 10.381, 16.23], [6.903, 6.882, 17.744], [1.32, 7.272, 22.076], [3.256, 4.706, 17.456], [7.0, 9.234, 18.802], [8.319, 5.906, 23.552], [10.07, 4.607, 23.181], [4.822, 2.022, 22.08], [4.822, 5.903, 23.549], [10.096, 5.492, 19.384], [8.332, 1.479, 19.864], [7.905, 9.939, 14.161], [1.236, 8.111, 17.884], [6.568, 9.855, 23.178], [6.572, 4.61, 23.179], [3.178, 7.5, 18.289], [6.373, 0.444, 19.547], [6.568, 8.383, 21.787], [9.497, 4.39, 17.638], [1.319, 2.021, 22.081], [1.346, 4.59, 19.468], [1.318, 8.712, 23.602], [8.318, 0.654, 23.556], [5.106, 8.282, 18.194], [10.296, 0.536, 19.462], [10.068, 9.857, 23.18], [3.07, 3.132, 21.795], [10.07, 3.133, 21.793], [8.316, 8.712, 23.599], [4.823, 3.463, 23.606], [4.705, 4.564, 19.579], [8.345, 6.925, 19.967], [4.639, 9.756, 19.61], [6.615, 4.207, 17.888], [4.816, 0.653, 23.551], [10.07, 8.382, 21.789], [3.07, 8.384, 21.789], [4.787, 2.46, 16.151], [8.319, 7.271, 22.074], [4.688, 3.122, 18.036], [3.594, 8.197, 13.707], [4.819, 7.271, 22.075], [3.071, 4.607, 23.182], [1.292, 1.705, 20.005], [1.32, 5.902, 23.55], [7.835, 3.819, 15.434], [6.569, 5.559, 19.49], [5.1, 7.048, 19.9], [6.485, 1.653, 17.917], [2.971, 5.71, 19.412], [1.147, 7.078, 19.804], [8.32, 3.464, 23.606], [9.722, 9.372, 18.228], [10.067, 5.854, 21.594], [6.962, 1.281, 14.313], [8.32, 2.02, 22.081], [4.811, 1.848, 19.918], [1.319, 3.46, 23.609], [3.062, 0.605, 21.595], [2.92, 2.791, 12.57], [3.07, 5.856, 21.595], [10.065, 0.604, 21.596], [3.042, 0.555, 19.532], [4.819, 8.711, 23.602], [6.567, 0.605, 21.595], [8.251, 2.971, 18.251], [1.512, 9.805, 19.132], [1.316, 0.652, 23.554], [6.571, 5.855, 21.592], [6.572, 3.134, 21.792], [3.068, 9.858, 23.18], [5.438, 6.894, 14.217], [9.864, 6.92, 17.742], [6.195, 8.903, 14.685], [2.952, 8.335, 10.607], [1.622, 9.507, 16.389], [1.871, 6.746, 16.19], [10.464, 6.913, 14.092], [2.706, 0.961, 15.994], [8.312, 4.282, 19.834], [7.271, 3.046, 13.979], [4.222, 0.48, 14.616], [4.764, 9.878, 17.028], [8.259, 5.643, 16.34], [9.504, 2.951, 11.537], [8.384, 8.026, 18.472], [3.11, 1.744, 17.965], [4.755, 9.605, 13.609], [1.451, 8.258, 14.571], [9.79, 1.448, 17.681], [9.51, 10.412, 16.61]]}, "structure_after_r2SCAN": {"cell_angstrom": [10.5, 10.5, 29.0], "elements": "O O O O O O O O O O Si O O Si O Si O Si Si Si O O Si O Si Si O O O O O O O O O Si Si Si Si O O O O Si Si Si Si O O O O O O Si O Si Si Si O Si Si O O O Si O O O O O O O Hf O O Hf O O O Hf Hf O Hf O Hf Hf Hf Hf O Hf O O Hf O O O Hf Hf Hf O O O O O O O O O O O O Hf Hf O Hf Hf O O O Hf O O Hf O O O O O Hf O O O O O O Hf O O Hf O O O O Hf Yb O O O O O O Yb O Ga O O Yb O Ga O Ga Yb O Ga", "tags": "00000010100110011001011100111000000101111111001101010010101110101011111111121122221111221121212211222221111222121122121111112121212212212211222211111111111111111111", "positions_angstrom": [[5.554, 1.892, 6.367], [6.562, 4.452, 5.859], [10.26, 9.547, 7.805], [0.335, 1.472, 8.923], [4.855, 10.169, 7.732], [3.696, 0.195, 5.391], [0.727, 4.734, 10.414], [0.95, 10.071, 5.478], [8.735, 8.114, 12.441], [6.982, 8.707, 7.833], [5.445, 3.518, 6.662], [4.466, 6.372, 16.037], [4.679, 1.049, 11.395], [2.313, 3.588, 6.295], [0.058, 5.784, 8.07], [3.585, 7.046, 9.72], [1.678, 2.268, 14.735], [0.138, 5.9, 6.456], [1.889, 1.726, 8.527], [3.062, 5.498, 15.985], [4.656, 7.613, 8.637], [2.446, 6.25, 8.884], [8.962, 6.604, 13.172], [7.898, 3.614, 9.715], [2.177, 0.62, 5.851], [10.296, 10.442, 9.133], [7.261, 3.336, 12.383], [9.746, 9.204, 14.849], [7.298, 1.284, 10.766], [8.821, 9.131, 5.774], [3.919, 3.954, 6.204], [5.776, 3.847, 8.251], [0.394, 7.495, 6.106], [2.238, 0.575, 7.46], [6.264, 9.827, 5.591], [6.072, 0.274, 11.129], [7.304, 8.705, 6.219], [3.72, 2.333, 11.13], [0.927, 5.968, 9.395], [9.288, 5.489, 12.037], [9.277, 9.854, 10.268], [6.356, 5.549, 10.315], [2.89, 4.639, 14.584], [2.113, 3.43, 13.736], [7.601, 5.665, 6.302], [6.919, 4.729, 9.055], [9.574, 9.443, 11.839], [6.244, 9.82, 12.438], [7.612, 5.646, 7.924], [3.995, 6.077, 10.904], [9.173, 5.46, 5.855], [0.678, 8.975, 12.124], [2.057, 3.175, 7.843], [10.387, 9.056, 6.262], [1.222, 9.92, 9.796], [5.102, 0.3, 6.248], [5.147, 5.022, 11.307], [5.566, 8.991, 8.597], [0.831, 4.142, 13.006], [1.416, 8.613, 10.668], [8.004, 2.736, 11.079], [7.103, 7.134, 5.764], [5.35, 5.164, 12.865], [1.957, 2.213, 5.429], [10.368, 4.285, 11.727], [1.336, 4.87, 5.945], [5.881, 9.627, 10.011], [7.655, 6.36, 14.12], [4.699, 3.562, 10.76], [0.525, 7.338, 10.192], [2.766, 1.868, 9.894], [9.05, 0.146, 12.714], [5.749, 0.468, 15.864], [7.699, 10.109, 16.068], [7.075, 6.513, 17.442], [1.302, 6.994, 21.832], [3.226, 4.503, 17.288], [6.896, 8.928, 18.529], [8.302, 5.629, 23.308], [10.052, 4.329, 22.937], [4.804, 1.745, 21.835], [4.804, 5.626, 23.304], [10.094, 5.246, 19.195], [8.307, 1.252, 19.597], [7.825, 9.729, 14.059], [1.19, 7.914, 17.787], [6.55, 9.578, 22.934], [6.555, 4.333, 22.935], [3.102, 7.299, 18.173], [6.354, 0.16, 19.305], [6.551, 8.105, 21.542], [9.602, 4.183, 17.446], [1.301, 1.743, 21.836], [1.342, 4.367, 19.298], [1.301, 8.434, 23.357], [8.3, 0.376, 23.312], [5.028, 7.995, 17.914], [10.255, 0.348, 19.232], [10.05, 9.58, 22.935], [3.053, 2.855, 21.551], [10.052, 2.855, 21.549], [8.299, 8.435, 23.354], [4.806, 3.186, 23.361], [4.656, 4.305, 19.404], [8.334, 6.68, 19.75], [4.603, 9.497, 19.353], [6.501, 3.843, 17.772], [4.799, 0.376, 23.307], [10.052, 8.105, 21.545], [3.052, 8.107, 21.545], [4.741, 2.208, 15.987], [8.302, 6.993, 21.83], [4.66, 2.859, 17.886], [3.481, 7.979, 13.641], [4.801, 6.994, 21.83], [3.053, 4.329, 22.937], [1.273, 1.46, 19.787], [1.303, 5.625, 23.305], [8.063, 3.561, 15.551], [6.574, 5.276, 19.229], [5.112, 6.779, 19.609], [6.434, 1.329, 17.678], [2.969, 5.463, 19.221], [1.108, 6.842, 19.632], [8.303, 3.186, 23.362], [9.668, 9.131, 18.092], [10.049, 5.577, 21.349], [6.924, 1.095, 14.25], [8.302, 1.743, 21.837], [4.803, 1.567, 19.701], [1.302, 3.183, 23.364], [3.045, 0.328, 21.35], [2.949, 2.782, 12.479], [3.052, 5.578, 21.351], [10.048, 0.327, 21.352], [3.028, 0.286, 19.315], [4.802, 8.434, 23.358], [6.549, 0.328, 21.351], [8.238, 2.796, 17.881], [1.466, 9.592, 18.946], [1.299, 0.375, 23.309], [6.554, 5.578, 21.347], [6.555, 2.856, 21.548], [3.051, 9.581, 22.935], [5.401, 6.716, 14.214], [9.932, 6.71, 17.555], [6.077, 8.754, 14.601], [2.978, 8.301, 10.587], [1.485, 9.33, 16.212], [1.799, 6.574, 16.064], [10.162, 6.586, 14.278], [2.629, 0.808, 15.815], [8.314, 4.051, 19.532], [7.366, 2.845, 14.092], [4.129, 0.303, 14.432], [4.611, 9.616, 16.82], [8.812, 5.574, 15.957], [9.608, 2.869, 11.427], [8.324, 7.759, 18.231], [3.061, 1.506, 17.784], [4.636, 9.395, 13.456], [1.284, 8.031, 14.487], [9.788, 1.212, 17.423], [9.523, 10.118, 16.433]]}, "run_times": ["melt and quench of 2 cells with the learned potential PET-MAD, 64 runs (164 atoms): 2,583 to 5,877 s each on 4 vCPUs (AMD EPYC, Intel Xeon).", "r²SCAN relaxation in VASP, 128 runs (164 atoms): 961 to 6,635 s each on 16 vCPUs (AMD EPYC, Intel Xeon).", "HSE06 single point in VASP, 4 runs (164 atoms): 1,147 to 1,885 s each on 16 vCPUs (AMD EPYC, Intel Xeon)."]}